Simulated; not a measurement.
{"formula": "Sr2Au3In4Bi", "space_group": "P-4m2", "property": "plasma frequency and Fermi velocity", "method": {"name": "r²SCAN", "program": "The DFT code and BoltzTraP2 26.3.1", "known_error": "In our tests on 28 metals, its plasma frequencies missed the measured ones by 13% in the median and were mostly too high, most of all in the magnets Fe and FeSn, at 1.7 and 2.6 times the measured."}, "notes": ["BoltzTraP2 interpolated the bands from 216 irreducible k-points. The sums over the Fermi surface are at 300 K, without spin–orbit coupling. The plasma frequency is Drude's, unscreened. All electrons are taken to have one mean free path λ, which isn't calculated. Correlations that make electrons heavier are left out."], "values": {"plasma_frequency_eV": 3.94, "rms_fermi_velocity_1e5_m_per_s": 7.14, "resistivity_times_mean_free_path_1e-16_ohm_m2": 23.7, "lowest_plasma_frequency_eV": 2.67, "highest_plasma_frequency_eV": 4.44, "resistivity_times_mean_free_path_along_best_axis_1e-16_ohm_m2": 18.9, "resistivity_times_mean_free_path_along_worst_axis_1e-16_ohm_m2": 48.0}, "structure": {"cell": {"a": 4.702, "c": 11.973}, "sites": [["Sr", "2g", 0, 0.5, 0.2612], ["Au", "1a", 0, 0, 0], ["Au", "2g", 0, 0.5, 0.6274], ["In", "1c", 0.5, 0.5, 0.5], ["In", "1d", 0, 0, 0.5], ["In", "2g", 0, 0.5, 0.851], ["Bi", "1b", 0.5, 0.5, 0]], "relaxed_in": "r²SCAN", "starting_structure": "a calculated one from the Alexandria database"}, "ground_state": {"method": "r²SCAN", "program": "dft", "energy_above_hull_meV_per_atom": 81, "magnetic_order": "none"}, "notes_on_the_results": {"notes": ["The plasma frequency is 4.44 eV in the ab plane and 2.67 along c, with a root mean square of 3.94. On their own k-mesh, these sums have 0.31 states per eV and atom at the Fermi level.", "The resistivity times λ is 18.9 × 10⁻¹⁶ Ω m² in the ab plane and 48.0 along c, with a harmonic mean of 23.7."]}, "run_times": {"this_property": ["r²SCAN single point with band energies (10 atoms, 196 k-points, bands at 40 k-points): 26 s on 4 vCPUs (AMD EPYC).", "r²SCAN single point with band energies, 4 runs (10 atoms, 196 k-points): from 15 s (bands at 90 k-points) to 40 s (bands at 320 k-points) on 16 vCPUs (AMD EPYC), summing to 1.9 min.", "BoltzTraP2, band interpolation and Boltzmann transport, 3 runs (10 atoms, 5 bands): from 5 s (40 irreducible k-points) to 6 s (216 irreducible k-points) on 4 vCPUs (AMD EPYC), summing to 17 s.", "Together these used 33 vCPU-minutes."]}}